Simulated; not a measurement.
{"material": "amorphous Sn₀.₆Sr₀.₄O₁.₆ on 4H-SiC", "family": "amorphous insulators on GaN and silicon carbide", "design": {"channel": "4H-SiC", "host": "Sn", "guest": "Sr", "share": 0.4, "nitrogen": 0}, "what": "one periodic stack of amorphous Sn₀.₆Sr₀.₄O₁.₆ and 4H-SiC(0001), with two interfaces", "formula": "Sn23Sr15C120H24O73Si120", "method": "Quenched from the melt with the learned potential PET-MAD, and partly relaxed in r²SCAN with the channel's inner planes held. The barriers use this stack's line-up, HSE06 edges for the channel, and dielectric-dependent PBE0 edges for the vibrating glass. The channel is two mirrored halves, whose backs are capped with hydrogen and face each other across a gap.", "check_against_measurements": {"summary": "Barriers for holes were compared with 18 photoemission values from three groups, mostly of simple oxides on GaN. A change of insulator within one group's values was 0.63 eV off, against 1.03 eV for predicting no change, but among the metal oxides alone it was hardly better than predicting no change. Barriers for electrons failed the same check (1.6 eV off, no better than no change), and oxynitrides, the interface's own dipole and the other properties are unchecked.", "properties": {"barrier for holes": {"bar": "missed, with an error in a change of 0.63 eV, where 0.5 was allowed and predicting no change gives 1.03", "least_change_taken_as_resolved": "0.65 eV"}}, "failed": {"barrier for electrons": "an error in a change of 1.63 eV, against a bar of 0.50 and 1.60 for predicting no change"}}, "known_limit": "Against 12 measured cases on GaN and SiC, ten of this method's conduction edges were within about 0.8 eV, as often high as low. MgO's was about 3 eV too low, and that of an oxide of Al and Ti 1.5 eV too high. So a change in the barrier for electrons between insulators was no better than predicting none.", "caveats": ["By our own rule, a cell is partly crystallised if its cations' strongest Bragg peak is over half a perfect crystal's. Glassy ones have 0.15 to 0.4 of it, and some lie between.", "The hybrid's gaps of these glasses can miss those of real films by about 2 eV either way. Silica's is 9.9 eV against a measured 8.9 (Afanas'ev and Stesmans, 2000), and MgO's barriers on GaN are 2.3 eV for holes and 0.1 for electrons, against a measured 1.2 and 2.8 (Supardan and colleagues, 2019)."], "quench_ps": 13.8, "partly_crystallised": false, "strongest_bragg_peak_of_the_cations": 0.226, "barriers_ev": {"electrons": -0.78, "holes": 1.799}, "r2scan_gap_at_one_k_point_ev": 0.018, "largest_force_left_ev_angstrom": 0.105, "structure_from_learned_potential": {"lattice_angstrom": [[9.228, 5.328, 0.0], [-9.228, 5.328, 0.0], [0.0, 0.0, 47.154]], "sites_fractional": [["Si", 0.0023, 0.5029, 0.5815], ["Si", 0.1586, 0.8287, 0.5787], ["Si", 0.0015, 0.0066, 0.5825], ["Si", 0.1655, 0.3376, 0.5828], ["Si", 0.3367, 0.6701, 0.5801], ["Si", 0.3295, 0.1637, 0.5826], ["Si", 0.4948, 0.4998, 0.5809], ["Si", 0.667, 0.8382, 0.5834], ["Si", 0.4933, 0.9974, 0.5823], ["Si", 0.6614, 0.3341, 0.583], ["Si", 0.828, 0.6665, 0.5828], ["Si", 0.8323, 0.1687, 0.5823], ["C", 0.1671, 0.6663, 0.5666], ["C", 0.3289, 0.9985, 0.5675], ["C", 0.1681, 0.172, 0.5685], ["C", 0.3303, 0.5004, 0.5672], ["C", 0.5014, 0.8369, 0.5677], ["C", 0.4959, 0.3317, 0.5681], ["C", 0.664, 0.668, 0.5684], ["C", 0.8331, 0.0032, 0.5682], ["C", 0.6627, 0.1667, 0.5693], ["C", 0.832, 0.5009, 0.569], ["C", 0.9931, 0.8334, 0.5678], ["C", 0.9986, 0.3343, 0.5682], ["Si", 0.1668, 0.6662, 0.5274], ["Si", 0.3329, 0.0002, 0.5279], ["Si", 0.1672, 0.1681, 0.5285], ["Si", 0.3326, 0.4995, 0.5278], ["Si", 0.5008, 0.8344, 0.5281], ["Si", 0.499, 0.3326, 0.5284], ["Si", 0.6666, 0.6673, 0.5285], ["Si", 0.8333, 0.0005, 0.5285], ["Si", 0.6658, 0.1665, 0.5288], ["Si", 0.8329, 0.5001, 0.5287], ["Si", 0.9978, 0.8331, 0.5281], ["Si", 0.9999, 0.3332, 0.5283], ["C", 0.1667, 0.5, 0.5145], ["C", 0.3333, 0.8333, 0.5145], ["C", 0.1667, 1.0, 0.5145], ["C", 0.3333, 0.3333, 0.5145], ["C", 0.5, 0.6667, 0.5145], ["C", 0.5, 0.1667, 0.5145], ["C", 0.6667, 0.5, 0.5145], ["C", 0.8333, 0.8333, 0.5145], ["C", 0.6667, 1.0, 0.5145], ["C", 0.8333, 0.3333, 0.5145], ["C", 0.0, 0.6667, 0.5145], ["C", 0.0, 0.1667, 0.5145], ["Si", 0.1667, 0.5, 0.4744], ["Si", 0.3333, 0.8333, 0.4744], ["Si", 0.1667, 1.0, 0.4744], ["Si", 0.3333, 0.3333, 0.4744], ["Si", 0.5, 0.6667, 0.4744], ["Si", 0.5, 0.1667, 0.4744], ["Si", 0.6667, 0.5, 0.4744], ["Si", 0.8333, 0.8333, 0.4744], ["Si", 0.6667, 1.0, 0.4744], ["Si", 0.8333, 0.3333, 0.4744], ["Si", 0.0, 0.6667, 0.4744], ["Si", 0.0, 0.1667, 0.4744], ["C", 0.1667, 0.6667, 0.461], ["C", 0.3333, 0.0, 0.461], ["C", 0.1667, 0.1667, 0.461], ["C", 0.3333, 0.5, 0.461], ["C", 0.5, 0.8333, 0.461], ["C", 0.5, 0.3333, 0.461], ["C", 0.6667, 0.6667, 0.461], ["C", 0.8333, 0.0, 0.461], ["C", 0.6667, 0.1667, 0.461], ["C", 0.8333, 0.5, 0.461], ["C", 0.0, 0.8333, 0.461], ["C", 0.0, 0.3333, 0.461], ["Si", 0.1667, 0.6667, 0.421], ["Si", 0.3333, 0.0, 0.421], ["Si", 0.1667, 0.1667, 0.421], ["Si", 0.3333, 0.5, 0.421], ["Si", 0.5, 0.8333, 0.421], ["Si", 0.5, 0.3333, 0.421], ["Si", 0.6667, 0.6667, 0.421], ["Si", 0.8333, 0.0, 0.421], ["Si", 0.6667, 0.1667, 0.421], ["Si", 0.8333, 0.5, 0.421], ["Si", 0.0, 0.8333, 0.421], ["Si", 0.0, 0.3333, 0.421], ["C", 1.0, 0.5, 0.4077], ["C", 0.1667, 0.8333, 0.4077], ["C", 0.0, 0.0, 0.4077], ["C", 0.1667, 0.3333, 0.4077], ["C", 0.3333, 0.6667, 0.4077], ["C", 0.3333, 0.1667, 0.4077], ["C", 0.5, 0.5, 0.4077], ["C", 0.6667, 0.8333, 0.4077], ["C", 0.5, 1.0, 0.4077], ["C", 0.6667, 0.3333, 0.4077], ["C", 0.8333, 0.6667, 0.4077], ["C", 0.8333, 0.1667, 0.4077], ["Si", 1.0, 0.5, 0.3676], ["Si", 0.1667, 0.8333, 0.3676], ["Si", 0.0, 0.0, 0.3676], ["Si", 0.1667, 0.3333, 0.3676], ["Si", 0.3333, 0.6667, 0.3676], ["Si", 0.3333, 0.1667, 0.3676], ["Si", 0.5, 0.5, 0.3676], ["Si", 0.6667, 0.8333, 0.3676], ["Si", 0.5, 1.0, 0.3676], ["Si", 0.6667, 0.3333, 0.3676], ["Si", 0.8333, 0.6667, 0.3676], ["Si", 0.8333, 0.1667, 0.3676], ["C", 0.1667, 0.6667, 0.3542], ["C", 0.3333, 0.0, 0.3542], ["C", 0.1667, 0.1667, 0.3542], ["C", 0.3333, 0.5, 0.3542], ["C", 0.5, 0.8333, 0.3542], ["C", 0.5, 0.3333, 0.3542], ["C", 0.6667, 0.6667, 0.3542], ["C", 0.8333, 0.0, 0.3542], ["C", 0.6667, 0.1667, 0.3542], ["C", 0.8333, 0.5, 0.3542], ["C", 0.0, 0.8333, 0.3542], ["C", 0.0, 0.3333, 0.3542], ["H", 0.1667, 0.6667, 0.3315], ["H", 0.3333, 0.0, 0.3315], ["H", 0.1667, 0.1667, 0.3315], ["H", 0.3333, 0.5, 0.3315], ["H", 0.5, 0.8333, 0.3315], ["H", 0.5, 0.3333, 0.3315], ["H", 0.6667, 0.6667, 0.3315], ["H", 0.8333, 0.0, 0.3315], ["H", 0.6667, 0.1667, 0.3315], ["H", 0.8333, 0.5, 0.3315], ["H", 0.0, 0.8333, 0.3315], ["H", 0.0, 0.3333, 0.3315], ["Si", 0.0039, 0.5003, 0.9972], ["Si", 0.1673, 0.836, 0.9985], ["Si", 0.9992, 0.0011, 0.999], ["Si", 0.1648, 0.3299, 0.9995], ["Si", 0.3372, 0.672, 0.9997], ["Si", 0.3316, 0.167, 0.0009], ["Si", 0.5007, 0.5033, 0.0009], ["Si", 0.6689, 0.8363, 0.0014], ["Si", 0.4999, 0.0038, 0.0005], ["Si", 0.6675, 0.336, 0.9992], ["Si", 0.8342, 0.6684, 0.9991], ["Si", 0.8359, 0.1675, 0.9987], ["C", 0.1685, 0.6697, 0.0124], ["C", 0.3329, 0.001, 0.0136], ["C", 0.1656, 0.1643, 0.014], ["C", 0.3337, 0.5025, 0.0132], ["C", 0.5027, 0.8378, 0.0138], ["C", 0.4994, 0.335, 0.0135], ["C", 0.6681, 0.6689, 0.0137], ["C", 0.8345, 0.0015, 0.0137], ["C", 0.6683, 0.169, 0.0127], ["C", 0.8358, 0.5021, 0.0123], ["C", 0.0006, 0.8344, 0.0126], ["C", 0.9995, 0.3338, 0.0131], ["Si", 0.1666, 0.6668, 0.0525], ["Si", 0.3329, 0.9999, 0.0533], ["Si", 0.166, 0.1659, 0.0533], ["Si", 0.3329, 0.5003, 0.053], ["Si", 0.5004, 0.8341, 0.0535], ["Si", 0.4998, 0.3337, 0.0533], ["Si", 0.6672, 0.667, 0.0535], ["Si", 0.834, 0.0007, 0.0533], ["Si", 0.6675, 0.1675, 0.0528], ["Si", 0.8344, 0.5004, 0.0524], ["Si", 0.0004, 0.8334, 0.0527], ["Si", 0.9995, 0.3335, 0.0527], ["C", 0.1667, 0.5, 0.0666], ["C", 0.3333, 0.8333, 0.0666], ["C", 0.1667, 1.0, 0.0666], ["C", 0.3333, 0.3333, 0.0666], ["C", 0.5, 0.6667, 0.0666], ["C", 0.5, 0.1667, 0.0666], ["C", 0.6667, 0.5, 0.0666], ["C", 0.8333, 0.8333, 0.0666], ["C", 0.6667, 1.0, 0.0666], ["C", 0.8333, 0.3333, 0.0666], ["C", 0.0, 0.6667, 0.0666], ["C", 0.0, 0.1667, 0.0666], ["Si", 0.1667, 0.5, 0.1068], ["Si", 0.3333, 0.8333, 0.1068], ["Si", 0.1667, 1.0, 0.1068], ["Si", 0.3333, 0.3333, 0.1068], ["Si", 0.5, 0.6667, 0.1068], ["Si", 0.5, 0.1667, 0.1068], ["Si", 0.6667, 0.5, 0.1068], ["Si", 0.8333, 0.8333, 0.1068], ["Si", 0.6667, 1.0, 0.1068], ["Si", 0.8333, 0.3333, 0.1068], ["Si", 0.0, 0.6667, 0.1068], ["Si", 0.0, 0.1667, 0.1068], ["C", 0.1667, 0.6667, 0.1202], ["C", 0.3333, 0.0, 0.1202], ["C", 0.1667, 0.1667, 0.1202], ["C", 0.3333, 0.5, 0.1202], ["C", 0.5, 0.8333, 0.1202], ["C", 0.5, 0.3333, 0.1202], ["C", 0.6667, 0.6667, 0.1202], ["C", 0.8333, 0.0, 0.1202], ["C", 0.6667, 0.1667, 0.1202], ["C", 0.8333, 0.5, 0.1202], ["C", 0.0, 0.8333, 0.1202], ["C", 0.0, 0.3333, 0.1202], ["Si", 0.1667, 0.6667, 0.1602], ["Si", 0.3333, 0.0, 0.1602], ["Si", 0.1667, 0.1667, 0.1602], ["Si", 0.3333, 0.5, 0.1602], ["Si", 0.5, 0.8333, 0.1602], ["Si", 0.5, 0.3333, 0.1602], ["Si", 0.6667, 0.6667, 0.1602], ["Si", 0.8333, 0.0, 0.1602], ["Si", 0.6667, 0.1667, 0.1602], ["Si", 0.8333, 0.5, 0.1602], ["Si", 0.0, 0.8333, 0.1602], ["Si", 0.0, 0.3333, 0.1602], ["C", 1.0, 0.5, 0.1734], ["C", 0.1667, 0.8333, 0.1734], ["C", 0.0, 0.0, 0.1734], ["C", 0.1667, 0.3333, 0.1734], ["C", 0.3333, 0.6667, 0.1734], ["C", 0.3333, 0.1667, 0.1734], ["C", 0.5, 0.5, 0.1734], ["C", 0.6667, 0.8333, 0.1734], ["C", 0.5, 1.0, 0.1734], ["C", 0.6667, 0.3333, 0.1734], ["C", 0.8333, 0.6667, 0.1734], ["C", 0.8333, 0.1667, 0.1734], ["Si", 1.0, 0.5, 0.2136], ["Si", 0.1667, 0.8333, 0.2136], ["Si", 0.0, 0.0, 0.2136], ["Si", 0.1667, 0.3333, 0.2136], ["Si", 0.3333, 0.6667, 0.2136], ["Si", 0.3333, 0.1667, 0.2136], ["Si", 0.5, 0.5, 0.2136], ["Si", 0.6667, 0.8333, 0.2136], ["Si", 0.5, 1.0, 0.2136], ["Si", 0.6667, 0.3333, 0.2136], ["Si", 0.8333, 0.6667, 0.2136], ["Si", 0.8333, 0.1667, 0.2136], ["C", 0.1667, 0.6667, 0.227], ["C", 0.3333, 0.0, 0.227], ["C", 0.1667, 0.1667, 0.227], ["C", 0.3333, 0.5, 0.227], ["C", 0.5, 0.8333, 0.227], ["C", 0.5, 0.3333, 0.227], ["C", 0.6667, 0.6667, 0.227], ["C", 0.8333, 0.0, 0.227], ["C", 0.6667, 0.1667, 0.227], ["C", 0.8333, 0.5, 0.227], ["C", 0.0, 0.8333, 0.227], ["C", 0.0, 0.3333, 0.227], ["H", 0.1667, 0.6667, 0.2497], ["H", 0.3333, 0.0, 0.2497], ["H", 0.1667, 0.1667, 0.2497], ["H", 0.3333, 0.5, 0.2497], ["H", 0.5, 0.8333, 0.2497], ["H", 0.5, 0.3333, 0.2497], ["H", 0.6667, 0.6667, 0.2497], ["H", 0.8333, 0.0, 0.2497], ["H", 0.6667, 0.1667, 0.2497], ["H", 0.8333, 0.5, 0.2497], ["H", 0.0, 0.8333, 0.2497], ["H", 0.0, 0.3333, 0.2497], ["Sn", 0.5772, 0.2493, 0.6791], ["O", 0.8153, 0.6586, 0.6182], ["O", 0.5879, 0.2667, 0.7204], ["O", 0.1392, 0.8105, 0.6127], ["O", 0.6938, 0.1807, 0.837], ["Sn", 0.1984, 0.5379, 0.6403], ["Sn", 0.7692, 0.3678, 0.7416], ["O", 0.8272, 0.673, 0.9645], ["O", 0.6631, 0.5009, 0.9185], ["O", 0.8652, 0.4404, 0.8754], ["O", 0.5341, 0.6712, 0.8093], ["O", 0.2895, 0.6322, 0.7528], ["Sr", 0.6044, 0.2793, 0.8753], ["O", 0.3579, 0.3798, 0.8092], ["O", 0.2453, 0.7358, 0.6601], ["O", 0.4828, 0.8392, 0.8644], ["Sr", 0.3792, 0.2213, 0.7506], ["O", 0.1966, 0.1117, 0.7142], ["O", 0.6529, 0.2563, 0.7755], ["O", 0.2217, 0.067, 0.7925], ["O", 0.467, 0.3546, 0.6692], ["O", 0.2937, 0.0158, 0.8434], ["Sr", 0.214, 0.4851, 0.9328], ["Sr", 0.145, 0.547, 0.7119], ["O", 0.1859, 0.5317, 0.8831], ["Sn", 0.8733, 0.2331, 0.6558], ["O", 0.3588, 0.9615, 0.7318], ["O", 0.0259, 0.1971, 0.9082], ["O", 0.6864, 0.9967, 0.9158], ["O", 0.3706, 0.8641, 0.7901], ["O", 0.0198, 0.4303, 0.6668], ["Sn", 0.2945, 0.9971, 0.9356], ["Sr", 0.2662, 0.5688, 0.8002], ["Sn", 0.6294, 0.4956, 0.6408], ["O", 0.8127, 0.5576, 0.7563], ["Sn", 0.2138, 0.9451, 0.7023], ["O", 0.3961, 0.0476, 0.6738], ["Sr", 0.6437, 0.6809, 0.7614], ["O", 0.0831, 0.7342, 0.8836], ["O", 0.29, 0.4867, 0.6741], ["Sn", 0.2796, 0.7427, 0.8776], ["O", 0.4707, 0.9842, 0.6169], ["Sn", 0.2878, 0.9544, 0.6374], ["O", 0.1176, 0.9241, 0.6634], ["O", 0.339, 0.1656, 0.9658], ["Sn", 0.2238, 0.22, 0.8931], ["O", 0.5133, 0.5101, 0.9658], ["O", 0.2095, 0.706, 0.8355], ["Sn", 0.2087, 0.8771, 0.8092], ["Sn", 0.4345, 0.8381, 0.7467], ["Sn", 0.2803, 0.1865, 0.8283], ["O", 0.6507, 0.3414, 0.6172], ["Sn", 0.6748, 0.6732, 0.9385], ["O", 0.645, 0.6563, 0.8672], ["Sr", 0.9817, 0.6458, 0.6559], ["O", 0.6683, 0.4516, 0.8298], ["O", 0.6657, 0.8331, 0.9658], ["O", 0.0156, 0.5049, 0.9634], ["O", 0.352, 0.3654, 0.9197], ["Sn", 0.6509, 0.8356, 0.8831], ["O", 0.8805, 0.8514, 0.7435], ["Sn", 0.8875, 0.0503, 0.9359], ["Sr", 0.9281, 0.2407, 0.8631], ["Sn", 0.529, 0.5244, 0.8361], ["O", 0.168, 0.8468, 0.9638], ["Sr", 0.8767, 0.0606, 0.728], ["O", 0.8298, 0.1722, 0.6166], ["O", 0.4943, 0.7569, 0.7078], ["O", 0.1654, 0.0223, 0.9079], ["O", 0.7979, 0.9746, 0.857], ["O", 0.4834, 0.4945, 0.615], ["Sr", 0.2013, 0.2108, 0.6577], ["O", 0.6355, 0.9185, 0.7606], ["O", 0.8206, 0.8458, 0.914], ["O", 0.016, 0.0234, 0.6159], ["O", 0.9896, 0.9962, 0.9647], ["O", 0.9228, 0.3288, 0.7322], ["O", 0.4747, 0.4758, 0.7318], ["O", 0.3434, 0.8499, 0.9169], ["Sr", 0.9794, 0.8935, 0.8677], ["O", 0.4658, 0.1665, 0.9172], ["Sr", 0.6008, 0.935, 0.8162], ["O", 0.0217, 0.5141, 0.6157], ["Sn", 0.5009, 0.3371, 0.9411], ["O", 0.1615, 0.3137, 0.9665], ["O", 0.5195, 0.7029, 0.9176], ["Sn", 0.9938, 0.5965, 0.8488], ["O", 0.1668, 0.3539, 0.6178], ["O", 0.7482, 0.4461, 0.6688], ["O", 0.3521, 0.6745, 0.6143], ["O", 0.4851, 0.9987, 0.9656], ["O", 0.6373, 0.6575, 0.6671], ["Sn", 0.748, 0.3417, 0.8111], ["Sn", 0.477, 0.5612, 0.6955], ["O", 0.6583, 0.3376, 0.9651], ["Sr", 0.5203, 0.8554, 0.6563], ["O", 0.6708, 0.8483, 0.6172], ["Sn", 0.0004, 0.7634, 0.7543], ["O", 0.1187, 0.1632, 0.8549], ["O", 0.9621, 0.4499, 0.8167], ["O", 0.8289, 0.1517, 0.9646], ["O", 0.358, 0.6895, 0.9655], ["O", 0.6799, 0.1373, 0.6728], ["O", 0.9959, 0.7593, 0.8257], ["Sn", 0.5096, 0.8598, 0.9409], ["O", 0.0638, 0.7375, 0.7123], ["Sr", 0.9243, 0.5755, 0.9247], ["Sr", 0.8594, 0.8814, 0.65], ["O", 0.4041, 0.3224, 0.8621], ["O", 0.3215, 0.1419, 0.6173], ["O", 0.936, 0.1106, 0.6753]]}, "structure_after_r2scan": {"lattice_angstrom": [[9.228, 5.328, 0.0], [-9.228, 5.328, 0.0], [0.0, 0.0, 47.154]], "sites_fractional": [["Si", 0.0043, 0.502, 0.5816], ["Si", 0.1602, 0.8277, 0.5791], ["Si", 0.0037, 0.0054, 0.5825], ["Si", 0.1668, 0.336, 0.5823], ["Si", 0.3385, 0.6688, 0.5801], ["Si", 0.3315, 0.1616, 0.5825], ["Si", 0.4965, 0.4983, 0.5812], ["Si", 0.6689, 0.8367, 0.5835], ["Si", 0.4954, 0.9959, 0.5824], ["Si", 0.6637, 0.3332, 0.5829], ["Si", 0.8297, 0.6651, 0.5829], ["Si", 0.8345, 0.1683, 0.5827], ["C", 0.168, 0.665, 0.5667], ["C", 0.3298, 0.996, 0.5675], ["C", 0.1688, 0.1696, 0.5684], ["C", 0.3314, 0.4985, 0.5673], ["C", 0.5024, 0.835, 0.5677], ["C", 0.4964, 0.3296, 0.5681], ["C", 0.6644, 0.6657, 0.5686], ["C", 0.8334, 0.0012, 0.5684], ["C", 0.6634, 0.1645, 0.5695], ["C", 0.833, 0.499, 0.569], ["C", 0.9938, 0.8314, 0.5679], ["C", 0.9989, 0.3325, 0.5681], ["Si", 0.1674, 0.6665, 0.5275], ["Si", 0.3335, 0.0, 0.5279], ["Si", 0.1678, 0.1681, 0.5284], ["Si", 0.3332, 0.4997, 0.5278], ["Si", 0.5014, 0.8344, 0.5281], ["Si", 0.4994, 0.3328, 0.5283], ["Si", 0.667, 0.6674, 0.5285], ["Si", 0.8338, 0.0006, 0.5285], ["Si", 0.6664, 0.1665, 0.5288], ["Si", 0.8337, 0.5003, 0.5286], ["Si", 0.9983, 0.8331, 0.5281], ["Si", 0.0002, 0.3333, 0.5282], ["C", 0.1667, 0.5, 0.5145], ["C", 0.3333, 0.8333, 0.5145], ["C", 0.1667, 1.0, 0.5145], ["C", 0.3333, 0.3333, 0.5145], ["C", 0.5, 0.6667, 0.5145], ["C", 0.5, 0.1667, 0.5145], ["C", 0.6667, 0.5, 0.5145], ["C", 0.8333, 0.8333, 0.5145], ["C", 0.6667, 1.0, 0.5145], ["C", 0.8333, 0.3333, 0.5145], ["C", 0.0, 0.6667, 0.5145], ["C", 0.0, 0.1667, 0.5145], ["Si", 0.1667, 0.5, 0.4744], ["Si", 0.3333, 0.8333, 0.4744], ["Si", 0.1667, 1.0, 0.4744], ["Si", 0.3333, 0.3333, 0.4744], ["Si", 0.5, 0.6667, 0.4744], ["Si", 0.5, 0.1667, 0.4744], ["Si", 0.6667, 0.5, 0.4744], ["Si", 0.8333, 0.8333, 0.4744], ["Si", 0.6667, 1.0, 0.4744], ["Si", 0.8333, 0.3333, 0.4744], ["Si", 0.0, 0.6667, 0.4744], ["Si", 0.0, 0.1667, 0.4744], ["C", 0.1667, 0.6667, 0.461], ["C", 0.3333, 0.0, 0.461], ["C", 0.1667, 0.1667, 0.461], ["C", 0.3333, 0.5, 0.461], ["C", 0.5, 0.8333, 0.461], ["C", 0.5, 0.3333, 0.461], ["C", 0.6667, 0.6667, 0.461], ["C", 0.8333, 0.0, 0.461], ["C", 0.6667, 0.1667, 0.461], ["C", 0.8333, 0.5, 0.461], ["C", 0.0, 0.8333, 0.461], ["C", 0.0, 0.3333, 0.461], ["Si", 0.1667, 0.6667, 0.421], ["Si", 0.3333, 0.0, 0.421], ["Si", 0.1667, 0.1667, 0.421], ["Si", 0.3333, 0.5, 0.421], ["Si", 0.5, 0.8333, 0.421], ["Si", 0.5, 0.3333, 0.421], ["Si", 0.6667, 0.6667, 0.421], ["Si", 0.8333, 0.0, 0.421], ["Si", 0.6667, 0.1667, 0.421], ["Si", 0.8333, 0.5, 0.421], ["Si", 0.0, 0.8333, 0.421], ["Si", 0.0, 0.3333, 0.421], ["C", 1.0, 0.5, 0.4077], ["C", 0.1667, 0.8333, 0.4077], ["C", 0.0, 0.0, 0.4077], ["C", 0.1667, 0.3333, 0.4077], ["C", 0.3333, 0.6667, 0.4077], ["C", 0.3333, 0.1667, 0.4077], ["C", 0.5, 0.5, 0.4077], ["C", 0.6667, 0.8333, 0.4077], ["C", 0.5, 1.0, 0.4077], ["C", 0.6667, 0.3333, 0.4077], ["C", 0.8333, 0.6667, 0.4077], ["C", 0.8333, 0.1667, 0.4077], ["Si", 1.0, 0.5, 0.3676], ["Si", 0.1667, 0.8333, 0.3676], ["Si", 0.0, 0.0, 0.3676], ["Si", 0.1667, 0.3333, 0.3676], ["Si", 0.3333, 0.6667, 0.3676], ["Si", 0.3333, 0.1667, 0.3676], ["Si", 0.5, 0.5, 0.3676], ["Si", 0.6667, 0.8333, 0.3676], ["Si", 0.5, 1.0, 0.3676], ["Si", 0.6667, 0.3333, 0.3676], ["Si", 0.8333, 0.6667, 0.3676], ["Si", 0.8333, 0.1667, 0.3676], ["C", 0.1667, 0.6667, 0.3542], ["C", 0.3333, 0.0, 0.3542], ["C", 0.1667, 0.1667, 0.3542], ["C", 0.3333, 0.5, 0.3542], ["C", 0.5, 0.8333, 0.3542], ["C", 0.5, 0.3333, 0.3542], ["C", 0.6667, 0.6667, 0.3542], ["C", 0.8333, 0.0, 0.3542], ["C", 0.6667, 0.1667, 0.3542], ["C", 0.8333, 0.5, 0.3542], ["C", 0.0, 0.8333, 0.3542], ["C", 0.0, 0.3333, 0.3542], ["H", 0.1667, 0.6667, 0.3315], ["H", 0.3333, 0.0, 0.3315], ["H", 0.1667, 0.1667, 0.3315], ["H", 0.3333, 0.5, 0.3315], ["H", 0.5, 0.8333, 0.3315], ["H", 0.5, 0.3333, 0.3315], ["H", 0.6667, 0.6667, 0.3315], ["H", 0.8333, 0.0, 0.3315], ["H", 0.6667, 0.1667, 0.3315], ["H", 0.8333, 0.5, 0.3315], ["H", 0.0, 0.8333, 0.3315], ["H", 0.0, 0.3333, 0.3315], ["Si", 0.0054, 0.5001, 0.9972], ["Si", 0.1674, 0.8346, 0.9987], ["Si", 0.9998, 0.0002, 0.9991], ["Si", 0.1661, 0.3311, 0.9992], ["Si", 0.3376, 0.6709, 0.9994], ["Si", 0.3325, 0.1668, 0.0009], ["Si", 0.5007, 0.5019, 0.0009], ["Si", 0.6694, 0.8351, 0.0016], ["Si", 0.4999, 0.0027, 0.0004], ["Si", 0.668, 0.335, 0.9991], ["Si", 0.8351, 0.6676, 0.9994], ["Si", 0.8356, 0.1661, 0.9985], ["C", 0.1688, 0.6682, 0.0123], ["C", 0.3328, 0.0, 0.0134], ["C", 0.1658, 0.164, 0.0137], ["C", 0.3334, 0.5013, 0.013], ["C", 0.5027, 0.8366, 0.0135], ["C", 0.4997, 0.3341, 0.0134], ["C", 0.668, 0.6674, 0.0136], ["C", 0.8346, 0.0003, 0.0136], ["C", 0.6681, 0.1678, 0.0125], ["C", 0.8361, 0.5005, 0.0122], ["C", 0.0008, 0.8333, 0.0128], ["C", 0.9988, 0.3322, 0.013], ["Si", 0.1669, 0.6669, 0.0526], ["Si", 0.333, 0.9999, 0.0533], ["Si", 0.1664, 0.1663, 0.0533], ["Si", 0.3331, 0.5003, 0.053], ["Si", 0.5006, 0.8342, 0.0534], ["Si", 0.5001, 0.3336, 0.0533], ["Si", 0.6673, 0.667, 0.0535], ["Si", 0.8341, 0.0007, 0.0533], ["Si", 0.6676, 0.1673, 0.0528], ["Si", 0.8347, 0.5003, 0.0525], ["Si", 0.0005, 0.8336, 0.0529], ["Si", 0.9998, 0.3335, 0.0527], ["C", 0.1667, 0.5, 0.0666], ["C", 0.3333, 0.8333, 0.0666], ["C", 0.1667, 1.0, 0.0666], ["C", 0.3333, 0.3333, 0.0666], ["C", 0.5, 0.6667, 0.0666], ["C", 0.5, 0.1667, 0.0666], ["C", 0.6667, 0.5, 0.0666], ["C", 0.8333, 0.8333, 0.0666], ["C", 0.6667, 1.0, 0.0666], ["C", 0.8333, 0.3333, 0.0666], ["C", 0.0, 0.6667, 0.0666], ["C", 0.0, 0.1667, 0.0666], ["Si", 0.1667, 0.5, 0.1068], ["Si", 0.3333, 0.8333, 0.1068], ["Si", 0.1667, 1.0, 0.1068], ["Si", 0.3333, 0.3333, 0.1068], ["Si", 0.5, 0.6667, 0.1068], ["Si", 0.5, 0.1667, 0.1068], ["Si", 0.6667, 0.5, 0.1068], ["Si", 0.8333, 0.8333, 0.1068], ["Si", 0.6667, 1.0, 0.1068], ["Si", 0.8333, 0.3333, 0.1068], ["Si", 0.0, 0.6667, 0.1068], ["Si", 0.0, 0.1667, 0.1068], ["C", 0.1667, 0.6667, 0.1202], ["C", 0.3333, 0.0, 0.1202], ["C", 0.1667, 0.1667, 0.1202], ["C", 0.3333, 0.5, 0.1202], ["C", 0.5, 0.8333, 0.1202], ["C", 0.5, 0.3333, 0.1202], ["C", 0.6667, 0.6667, 0.1202], ["C", 0.8333, 0.0, 0.1202], ["C", 0.6667, 0.1667, 0.1202], ["C", 0.8333, 0.5, 0.1202], ["C", 0.0, 0.8333, 0.1202], ["C", 0.0, 0.3333, 0.1202], ["Si", 0.1667, 0.6667, 0.1602], ["Si", 0.3333, 0.0, 0.1602], ["Si", 0.1667, 0.1667, 0.1602], ["Si", 0.3333, 0.5, 0.1602], ["Si", 0.5, 0.8333, 0.1602], ["Si", 0.5, 0.3333, 0.1602], ["Si", 0.6667, 0.6667, 0.1602], ["Si", 0.8333, 0.0, 0.1602], ["Si", 0.6667, 0.1667, 0.1602], ["Si", 0.8333, 0.5, 0.1602], ["Si", 0.0, 0.8333, 0.1602], ["Si", 0.0, 0.3333, 0.1602], ["C", 1.0, 0.5, 0.1734], ["C", 0.1667, 0.8333, 0.1734], ["C", 0.0, 0.0, 0.1734], ["C", 0.1667, 0.3333, 0.1734], ["C", 0.3333, 0.6667, 0.1734], ["C", 0.3333, 0.1667, 0.1734], ["C", 0.5, 0.5, 0.1734], ["C", 0.6667, 0.8333, 0.1734], ["C", 0.5, 1.0, 0.1734], ["C", 0.6667, 0.3333, 0.1734], ["C", 0.8333, 0.6667, 0.1734], ["C", 0.8333, 0.1667, 0.1734], ["Si", 1.0, 0.5, 0.2136], ["Si", 0.1667, 0.8333, 0.2136], ["Si", 0.0, 0.0, 0.2136], ["Si", 0.1667, 0.3333, 0.2136], ["Si", 0.3333, 0.6667, 0.2136], ["Si", 0.3333, 0.1667, 0.2136], ["Si", 0.5, 0.5, 0.2136], ["Si", 0.6667, 0.8333, 0.2136], ["Si", 0.5, 1.0, 0.2136], ["Si", 0.6667, 0.3333, 0.2136], ["Si", 0.8333, 0.6667, 0.2136], ["Si", 0.8333, 0.1667, 0.2136], ["C", 0.1667, 0.6667, 0.227], ["C", 0.3333, 0.0, 0.227], ["C", 0.1667, 0.1667, 0.227], ["C", 0.3333, 0.5, 0.227], ["C", 0.5, 0.8333, 0.227], ["C", 0.5, 0.3333, 0.227], ["C", 0.6667, 0.6667, 0.227], ["C", 0.8333, 0.0, 0.227], ["C", 0.6667, 0.1667, 0.227], ["C", 0.8333, 0.5, 0.227], ["C", 0.0, 0.8333, 0.227], ["C", 0.0, 0.3333, 0.227], ["H", 0.1667, 0.6667, 0.2497], ["H", 0.3333, 0.0, 0.2497], ["H", 0.1667, 0.1667, 0.2497], ["H", 0.3333, 0.5, 0.2497], ["H", 0.5, 0.8333, 0.2497], ["H", 0.5, 0.3333, 0.2497], ["H", 0.6667, 0.6667, 0.2497], ["H", 0.8333, 0.0, 0.2497], ["H", 0.6667, 0.1667, 0.2497], ["H", 0.8333, 0.5, 0.2497], ["H", 0.0, 0.8333, 0.2497], ["H", 0.0, 0.3333, 0.2497], ["Sn", 0.5873, 0.2453, 0.6798], ["O", 0.8175, 0.6554, 0.6183], ["O", 0.6106, 0.2642, 0.7212], ["O", 0.1405, 0.8104, 0.6131], ["O", 0.6979, 0.1684, 0.8377], ["Sn", 0.2015, 0.5321, 0.64], ["Sn", 0.794, 0.3486, 0.7421], ["O", 0.8285, 0.6704, 0.9648], ["O", 0.6645, 0.4986, 0.9187], ["O", 0.8655, 0.4295, 0.876], ["O", 0.5333, 0.654, 0.8097], ["O", 0.2769, 0.6264, 0.7555], ["Sr", 0.6093, 0.2691, 0.8758], ["O", 0.3549, 0.3633, 0.81], ["O", 0.2497, 0.7322, 0.66], ["O", 0.4955, 0.8422, 0.865], ["Sr", 0.3991, 0.2072, 0.7523], ["O", 0.1966, 0.0963, 0.718], ["O", 0.6844, 0.2398, 0.7763], ["O", 0.2228, 0.0553, 0.7934], ["O", 0.4735, 0.3479, 0.67], ["O", 0.2891, 0.9964, 0.8441], ["Sr", 0.2168, 0.4846, 0.9313], ["Sr", 0.1678, 0.5488, 0.711], ["O", 0.1797, 0.5379, 0.8795], ["Sn", 0.8812, 0.2272, 0.6564], ["O", 0.3736, 0.9578, 0.7309], ["O", 0.0283, 0.1893, 0.9086], ["O", 0.6906, 0.9916, 0.9157], ["O", 0.3845, 0.8786, 0.7895], ["O", 0.0251, 0.4258, 0.667], ["Sn", 0.2998, 0.9937, 0.9369], ["Sr", 0.2626, 0.5435, 0.8012], ["Sn", 0.633, 0.4898, 0.6409], ["O", 0.837, 0.5385, 0.7571], ["Sn", 0.2236, 0.9391, 0.7029], ["O", 0.4023, 0.0466, 0.674], ["Sr", 0.651, 0.6683, 0.7622], ["O", 0.0932, 0.733, 0.8842], ["O", 0.2964, 0.4759, 0.6723], ["Sn", 0.2938, 0.757, 0.877], ["O", 0.4728, 0.9792, 0.6171], ["Sn", 0.2924, 0.9498, 0.6378], ["O", 0.1237, 0.9204, 0.6647], ["O", 0.3394, 0.1648, 0.9657], ["Sn", 0.2226, 0.2047, 0.8941], ["O", 0.5122, 0.5071, 0.9656], ["O", 0.2301, 0.7063, 0.8346], ["Sn", 0.2083, 0.8611, 0.8089], ["Sn", 0.4349, 0.8265, 0.7486], ["Sn", 0.2832, 0.1721, 0.8294], ["O", 0.6519, 0.3378, 0.617], ["Sn", 0.6757, 0.6691, 0.9393], ["O", 0.6447, 0.6433, 0.8668], ["Sr", 0.9854, 0.6404, 0.6561], ["O", 0.655, 0.4246, 0.8264], ["O", 0.6679, 0.8313, 0.9657], ["O", 0.0178, 0.5017, 0.9633], ["O", 0.3506, 0.3602, 0.919], ["Sn", 0.6565, 0.825, 0.8833], ["O", 0.8948, 0.8362, 0.7462], ["Sn", 0.8874, 0.0448, 0.9364], ["Sr", 0.9253, 0.2204, 0.8633], ["Sn", 0.5286, 0.5081, 0.8363], ["O", 0.1679, 0.8416, 0.9639], ["Sr", 0.9538, 0.0702, 0.7276], ["O", 0.8337, 0.1714, 0.6169], ["O", 0.4704, 0.7279, 0.7078], ["O", 0.1666, 0.0098, 0.9088], ["O", 0.8029, 0.9591, 0.8566], ["O", 0.4854, 0.4892, 0.6155], ["Sr", 0.2091, 0.2081, 0.6549], ["O", 0.6307, 0.8877, 0.7619], ["O", 0.8223, 0.838, 0.9142], ["O", 0.0185, 0.0204, 0.6159], ["O", 0.9916, 0.9936, 0.9647], ["O", 0.9504, 0.3169, 0.7314], ["O", 0.4789, 0.4624, 0.732], ["O", 0.3508, 0.8502, 0.9169], ["Sr", 0.9816, 0.875, 0.8668], ["O", 0.4648, 0.1638, 0.9171], ["Sr", 0.6055, 0.9227, 0.8156], ["O", 0.0252, 0.512, 0.6158], ["Sn", 0.5013, 0.3351, 0.941], ["O", 0.1606, 0.3163, 0.9661], ["O", 0.5207, 0.6972, 0.9175], ["Sn", 0.0199, 0.5789, 0.8519], ["O", 0.168, 0.3495, 0.6173], ["O", 0.754, 0.4407, 0.6684], ["O", 0.3542, 0.6709, 0.6143], ["O", 0.4842, 0.9951, 0.9651], ["O", 0.6423, 0.6506, 0.6678], ["Sn", 0.7631, 0.3337, 0.8125], ["Sn", 0.479, 0.5461, 0.6955], ["O", 0.6581, 0.3352, 0.965], ["Sr", 0.5224, 0.8465, 0.6569], ["O", 0.6733, 0.8444, 0.6174], ["Sn", 0.0123, 0.7457, 0.7556], ["O", 0.121, 0.1481, 0.8557], ["O", 0.9767, 0.429, 0.8194], ["O", 0.8287, 0.1492, 0.9642], ["O", 0.3589, 0.6859, 0.965], ["O", 0.6861, 0.1307, 0.6723], ["O", 0.9995, 0.7303, 0.8267], ["Sn", 0.5138, 0.8566, 0.9411], ["O", 0.0773, 0.7323, 0.714], ["Sr", 0.9267, 0.5757, 0.9256], ["Sr", 0.8625, 0.8756, 0.6497], ["O", 0.4073, 0.3094, 0.8625], ["O", 0.3246, 0.1371, 0.6171], ["O", 0.9504, 0.1077, 0.6748]]}, "definitions": "The barrier for holes is the channel's valence edge less the insulator's, and that for electrons is the insulator's conduction edge less the channel's. By our own rule, the glass's valence edge passes over one filled level for every 20 anions, which in oxides usually puts it 0.2 to 0.7 eV under the highest, and with nitrogen can put it further. Its conduction edge passes over up to as many empty levels that are spread over fewer than ten atoms.", "run_times": ["r²SCAN and HSE06 on the channel's crystal (8 atoms): 8 s on 16 vCPUs (Intel Xeon).", "melt, quench and vibrations of the glass with PET-MAD, 6 runs (104 atoms): 1,438 to 1,972 s each on 4 vCPUs (AMD EPYC).", "r²SCAN relaxation of the glass in the DFT code, 6 runs (104 atoms): 246 to 661 s each on 16 vCPUs (Intel Xeon).", "levels of the glass in the DFT code, once with HSE06 and twice with dielectric-dependent PBE0, 6 runs (104 atoms): 489 to 994 s each on 16 vCPUs (Intel Xeon).", "melt and quench of the insulator on the channel with PET-MAD, 10 runs (279 atoms): 1,018 to 1,504 s each on 16 vCPUs (AMD EPYC).", "r²SCAN relaxation of the stack in the DFT code, 10 runs (375 atoms): 306 to 969 s each on 16 vCPUs (Intel Xeon)."]}